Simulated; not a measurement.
{"series": "A molecule breaks one of a surface atom's bonds (the etchant: HF; the proton's relay: HF; the surface: amorphous Si₃N₄ with 4.3 NH₂ and 4.3 NH per nm²; the site: 2; the bond: to *N (a back bond); the atom's bonds to the solid: 3)", "what_changes": "the atom's end groups", "about": "These values are gathered from the members' own records, and the series may have further members that aren't given here. A pair of members is compared in the methods that have both. The methods disagree on it if two put it in opposite orders, each by more than any stated margin, and it's otherwise too close to tell if one is within that margin. Signs are counted likewise. A percentage is null where the mean size is within the margin. Agreement between methods doesn't show that they're right.", "quantities": [{"quantity": "the barrier from the lowest earlier minimum on the surface to the saddle, in eV", "methods_and_checks": ["Plane-wave PAW DFT on slabs in VASP 6.6.1, with no zero-point terms. A learned potential proposed the structures, r²SCAN+rVV10 converged them, and any other method is a single point on those. Where 17 saddles from the same search were set against experiments, mostly for small molecules on silicon and metals, r²SCAN+rVV10's energy from the gas was off by 0.38 eV on average (70% of their mean size), and too low in 16. Against seven measured activation energies of eliminations from silanes, halodisilanes and germanes in the gas, r²SCAN+rVV10 with zero-point terms was off by 0.18 eV on average (8%), and missed our mark on the changes between like reactions (0.28 eV off, or about 100% of their mean size). On those molecules ωB97M-V (7%) and CCSD(T) (5%) met our marks. The highest step of one atom's removal didn't predict the measured activation energies of eight whole etches of Si and SiO₂, and missed our mark. Three of those, all by halogens or their atoms, had a stage for which no path to a stable product was found, and the other five were off by 0.8 eV on average (about 80%). These checks, and any counts of repeated searches, are from calculations in our DFT code, another code. The quickest 26 of 28 steps that were searched afresh in both codes had the same sort of outcome, though in one a search found only a part of the path. Their r²SCAN+rVV10 barriers and other energies differed by a mean 0.018 eV (under 2%), and by at most 0.05 eV but for two reaction energies (0.13 and 0.28 eV), whose searches probably found different products. The other 2 weren't compared. RPBE has no dispersion term, so can put a state that dispersion binds, as it does a large adsorbed molecule, far too high. The methods' agreement is therefore also counted without it."]}, {"quantity": "the largest rise on the whole way from the reactants to the products, any desorption included, in eV", "methods_and_checks": ["Plane-wave PAW DFT on slabs in VASP 6.6.1, with no zero-point terms. A learned potential proposed the structures, r²SCAN+rVV10 converged them, and any other method is a single point on those. Where 17 saddles from the same search were set against experiments, mostly for small molecules on silicon and metals, r²SCAN+rVV10's energy from the gas was off by 0.38 eV on average (70% of their mean size), and too low in 16. Against seven measured activation energies of eliminations from silanes, halodisilanes and germanes in the gas, r²SCAN+rVV10 with zero-point terms was off by 0.18 eV on average (8%), and missed our mark on the changes between like reactions (0.28 eV off, or about 100% of their mean size). On those molecules ωB97M-V (7%) and CCSD(T) (5%) met our marks. The highest step of one atom's removal didn't predict the measured activation energies of eight whole etches of Si and SiO₂, and missed our mark. Three of those, all by halogens or their atoms, had a stage for which no path to a stable product was found, and the other five were off by 0.8 eV on average (about 80%). These checks, and any counts of repeated searches, are from calculations in our DFT code, another code. The quickest 26 of 28 steps that were searched afresh in both codes had the same sort of outcome, though in one a search found only a part of the path. Their r²SCAN+rVV10 barriers and other energies differed by a mean 0.018 eV (under 2%), and by at most 0.05 eV but for two reaction energies (0.13 and 0.28 eV), whose searches probably found different products. The other 2 weren't compared. RPBE has no dispersion term, so can put a state that dispersion binds, as it does a large adsorbed molecule, far too high. The methods' agreement is therefore also counted without it."]}, {"quantity": "the saddle's energy from the gas, in eV", "methods_and_checks": ["Plane-wave PAW DFT on slabs in VASP 6.6.1, with no zero-point terms. A learned potential proposed the structures, r²SCAN+rVV10 converged them, and any other method is a single point on those. Where 17 saddles from the same search were set against experiments, mostly for small molecules on silicon and metals, r²SCAN+rVV10's energy from the gas was off by 0.38 eV on average (70% of their mean size), and too low in 16. Against seven measured activation energies of eliminations from silanes, halodisilanes and germanes in the gas, r²SCAN+rVV10 with zero-point terms was off by 0.18 eV on average (8%), and missed our mark on the changes between like reactions (0.28 eV off, or about 100% of their mean size). On those molecules ωB97M-V (7%) and CCSD(T) (5%) met our marks. The highest step of one atom's removal didn't predict the measured activation energies of eight whole etches of Si and SiO₂, and missed our mark. Three of those, all by halogens or their atoms, had a stage for which no path to a stable product was found, and the other five were off by 0.8 eV on average (about 80%). These checks, and any counts of repeated searches, are from calculations in our DFT code, another code. The quickest 26 of 28 steps that were searched afresh in both codes had the same sort of outcome, though in one a search found only a part of the path. Their r²SCAN+rVV10 barriers and other energies differed by a mean 0.018 eV (under 2%), and by at most 0.05 eV but for two reaction energies (0.13 and 0.28 eV), whose searches probably found different products. The other 2 weren't compared. RPBE has no dispersion term, so can put a state that dispersion binds, as it does a large adsorbed molecule, far too high. The methods' agreement is therefore also counted without it."]}, {"quantity": "the adsorption energy, in eV", "methods_and_checks": ["Plane-wave PAW DFT on slabs in VASP 6.6.1, with no zero-point terms. A learned potential proposed the structures, r²SCAN+rVV10 converged them, and any other method is a single point on those. Where 17 saddles from the same search were set against experiments, mostly for small molecules on silicon and metals, r²SCAN+rVV10's energy from the gas was off by 0.38 eV on average (70% of their mean size), and too low in 16. Against seven measured activation energies of eliminations from silanes, halodisilanes and germanes in the gas, r²SCAN+rVV10 with zero-point terms was off by 0.18 eV on average (8%), and missed our mark on the changes between like reactions (0.28 eV off, or about 100% of their mean size). On those molecules ωB97M-V (7%) and CCSD(T) (5%) met our marks. The highest step of one atom's removal didn't predict the measured activation energies of eight whole etches of Si and SiO₂, and missed our mark. Three of those, all by halogens or their atoms, had a stage for which no path to a stable product was found, and the other five were off by 0.8 eV on average (about 80%). These checks, and any counts of repeated searches, are from calculations in our DFT code, another code. The quickest 26 of 28 steps that were searched afresh in both codes had the same sort of outcome, though in one a search found only a part of the path. Their r²SCAN+rVV10 barriers and other energies differed by a mean 0.018 eV (under 2%), and by at most 0.05 eV but for two reaction energies (0.13 and 0.28 eV), whose searches probably found different products. The other 2 weren't compared. RPBE has no dispersion term, so can put a state that dispersion binds, as it does a large adsorbed molecule, far too high. The methods' agreement is therefore also counted without it."], "members": [{"note": "Its own record lists a doubt. In its adsorbed complex a proton is shared or has passed to a base.", "r²SCAN+rVV10": -1.93, "HSE06-D3(BJ)": -1.78, "rev-vdW-DF2": -1.84, "RPBE": -1.16}, {"note": "Its own record lists a doubt. In its adsorbed complex a proton is shared or has passed to a base.", "r²SCAN+rVV10": -1.82, "HSE06-D3(BJ)": -1.65, "rev-vdW-DF2": -1.74, "RPBE": -1.05}]}, {"quantity": "the reaction energy, in eV", "methods_and_checks": ["Plane-wave PAW DFT on slabs in VASP 6.6.1, with no zero-point terms. A learned potential proposed the structures, r²SCAN+rVV10 converged them, and any other method is a single point on those. Where 17 saddles from the same search were set against experiments, mostly for small molecules on silicon and metals, r²SCAN+rVV10's energy from the gas was off by 0.38 eV on average (70% of their mean size), and too low in 16. Against seven measured activation energies of eliminations from silanes, halodisilanes and germanes in the gas, r²SCAN+rVV10 with zero-point terms was off by 0.18 eV on average (8%), and missed our mark on the changes between like reactions (0.28 eV off, or about 100% of their mean size). On those molecules ωB97M-V (7%) and CCSD(T) (5%) met our marks. The highest step of one atom's removal didn't predict the measured activation energies of eight whole etches of Si and SiO₂, and missed our mark. Three of those, all by halogens or their atoms, had a stage for which no path to a stable product was found, and the other five were off by 0.8 eV on average (about 80%). These checks, and any counts of repeated searches, are from calculations in our DFT code, another code. The quickest 26 of 28 steps that were searched afresh in both codes had the same sort of outcome, though in one a search found only a part of the path. Their r²SCAN+rVV10 barriers and other energies differed by a mean 0.018 eV (under 2%), and by at most 0.05 eV but for two reaction energies (0.13 and 0.28 eV), whose searches probably found different products. The other 2 weren't compared. RPBE has no dispersion term, so can put a state that dispersion binds, as it does a large adsorbed molecule, far too high. The methods' agreement is therefore also counted without it."], "members": [{"note": "Its own record lists a doubt. In its adsorbed complex a proton is shared or has passed to a base. It's to the lowest product found, which is at another bond or site than the path. The path's own is -1.22 eV in r²SCAN+rVV10.", "r²SCAN+rVV10": -2.32, "HSE06-D3(BJ)": -2.18, "rev-vdW-DF2": -1.97, "RPBE": -1.76}, {"note": "Its own record lists a doubt. In its adsorbed complex a proton is shared or has passed to a base. It's to the lowest product found, which is at another bond or site than the path. The path's own is -1.39 eV in r²SCAN+rVV10.", "r²SCAN+rVV10": -2.25, "HSE06-D3(BJ)": -2.11, "rev-vdW-DF2": -1.9, "RPBE": -1.71}]}]}